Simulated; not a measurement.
{"formula": "Cr2Te2BrCl", "space_group": "Pmm2", "property": "plasma frequency and Fermi velocity", "method": {"name": "r²SCAN+rVV10", "program": "The DFT code and BoltzTraP2 26.3.1", "known_error": "In our tests on 28 metals, its plasma frequencies missed the measured ones by 13% in the median and were mostly too high, most of all in the magnets Fe and FeSn, at 1.7 and 2.6 times the measured."}, "notes": ["BoltzTraP2 interpolated the bands from 585 irreducible k-points. The sums over the Fermi surface are at 300 K, without spin–orbit coupling. The plasma frequency is Drude's, unscreened. All electrons are taken to have one mean free path λ, which isn't calculated. Correlations that make electrons heavier are left out.", "These are the figures of the magnetic order that is given, and can change much with that order.", "The remaining notes are on the crystal's structure and ground state.", "Without a U, r²SCAN+rVV10 can turn an insulating oxide or halide with moments into a metal.", "r²SCAN+rVV10 can give a metal moments that are too large, or that the real one lacks, and can choose the wrong order.", "r²SCAN's large moments on Cr made several metals' volumes over 5% too large in our tests."], "caution": "The crystal's structure or ground state is in some doubt; see the notes after the results.", "structure": {"cell": {"a": 3.685, "b": 5.474, "c": 7.568}, "sites": [["Cr", "1a", 0, 0, 0], ["Cr", "1d", 0.5, 0.5, 0.317], ["Te", "1b", 0, 0.5, 0.0554], ["Te", "1c", 0.5, 0, 0.2635], ["Br", "1b", 0, 0.5, 0.5447], ["Cl", "1c", 0.5, 0, 0.7955]], "relaxed_in": "r²SCAN+rVV10", "starting_structure": "a calculated one, made by putting other elements into a structure from the Materials Project or the Crystallography Open Database and relaxing it with the learned potential PET-OMat"}, "values": {"plasma_frequency_eV": 1.54, "rms_fermi_velocity_1e5_m_per_s": 3.2, "resistivity_times_mean_free_path_1e-16_ohm_m2": 80.6, "lowest_plasma_frequency_eV": 0.31, "highest_plasma_frequency_eV": 2.02, "resistivity_times_mean_free_path_along_best_axis_1e-16_ohm_m2": 37.3, "resistivity_times_mean_free_path_along_worst_axis_1e-16_ohm_m2": 968, "spin_polarisation_of_current_percent": -7}, "ground_state": {"method": "r²SCAN+rVV10", "program": "dft", "energy_above_hull_meV_per_atom": 36, "magnetic_order": "ferromagnetic", "kind_of_order_is_decided_in_this_method": false}, "notes_on_the_results": {"notes": ["The plasma frequency is 2.02 eV along b, 1.72 along a and 0.31 along c, with a root mean square of 1.54.", "The resistivity times λ is 37.3 × 10⁻¹⁶ Ω m² along b, 107 along a and 968 along c, with a harmonic mean of 80.6.", "The mean plasma frequency is 1.05 eV for the majority spin and 1.13 eV for the minority spin, which add in squares. In these sums the two spins have 0.19 and 0.03 states per eV and atom, with root-mean-square velocities of 2.35 and 6.33 × 10⁵ m/s. With one relaxation time, the current's spin polarisation is 7%, in favour of the minority spin.", "The remaining notes are on the crystal's structure and ground state.", "The crystal's relaxation moved far from the starting structure.", "The magnetic order is undecided, since the lowest states are too close to rank with confidence."]}, "run_times": {"this_property": ["r²SCAN+rVV10 single point with band energies, 5 runs (6 atoms, 560 k-points, spin-polarised): from 15 s (bands at 240 k-points) to 46 s (bands at 585 k-points) on 16 vCPUs, summing to 2.3 min.", "BoltzTraP2, band interpolation and Boltzmann transport, 3 runs (6 atoms, 6 bands): from 4 s (96 irreducible k-points) to 6 s (585 irreducible k-points) on 4 vCPUs, summing to 14 s.", "Together these used 38 vCPU-minutes."]}}